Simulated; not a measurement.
{"material": "amorphous Hf₀.₈Si₀.₂O₁.₄₅N₀.₃₆ on monolayer MoTe₂", "family": "amorphous insulators on monolayer channels", "design": {"channel": "MoTe2", "host": "Hf", "guest": "Si", "share": 0.2, "nitrogen": 0.2}, "what": "one periodic stack of amorphous Hf₀.₈Si₀.₂O₁.₄₅N₀.₃₆ and monolayer MoTe₂, with two interfaces", "formula": "Hf40Mo12H8N18O77Si10Te24", "method": "A stack is periodic, with one perfect trigonal prismatic sheet of 12 formula units between the two faces of a film of the insulator. The film was melted and quenched alone by the learned potential PET-MAD, with every mass set to 25 u, and four hydrogens on each face, which extra anions balance (two H₂O in an oxide). Restraints kept it within 21 Å, the anions apart, and each hydrogen on an anion near its face. That potential, with D3's dispersion, laid the sheet on the film and set the stack's height. Then r²SCAN+rVV10 relaxed its atoms for up to about eight steps at Γ, and r²SCAN at one other k-point lined up the sheet and the film's middle by the potentials at their atoms. The insulator's edges are medians over 6 cells of the glass alone, which PET-MAD quenched and r²SCAN relaxed. They are from PBE0 with 1/ε∞ of exact exchange, in one snapshot of PET-MAD's zero-point and 300 K vibrations. The sheet is cut from the 2H crystal, as r²SCAN+rVV10 relaxes that. Its edges are the free sheet's in HSE06, each moved as spin–orbit coupling moves r²SCAN's. The code is our DFT code, but for the crystal, the spin–orbit shifts and the glass's ε∞, which are VASP's.", "check_against_measurements": {"summary": "This method failed its check, against 20 barriers for holes by photoemission on MoS₂ and WS₂ of one or more layers. A change of insulator was 1.31 eV off (root mean square), where 0.5 was allowed and predicting no change gives 1.28. The values were 1.0 eV off, and the worst, one each of TiO₂ and ZnO, 2.5 eV. Three changes of channel on silica were 0.95 eV off, against 0.57. Six conduction edges by internal photoemission were from 0.4 eV too low to 1.4 eV too high. These figures are from before hydrogen was tethered to the anions in the melt. The channel's gap, which the barrier for electrons subtracts, is unchecked, as are the density, the permittivity and the bonds.", "properties": {}}, "caveats": ["The barriers rest on the dipoles of the film's faces, which the potential and the assumed amount of hydrogen set, and the standard errors leave that out. The potential feels no long-range field, and nothing keeps a film unpolarised. So a stack's barriers are for the film's middle, between faces whose own can differ by 2 eV. An insulator that is grown on a sheet may meet it quite differently, and its screening of the sheet's gap isn't included.", "A stack has a gap if r²SCAN gives it over 0.3 eV at its one k-point. The others are averaged in, and the mean is unsound if they are the majority.", "By our own rule, a cell is partly crystallised if its cations' strongest Bragg peak is over half a perfect crystal's. Glassy ones have 0.15 to 0.4 of it, and some lie between.", "The hybrid's gaps of these glasses can miss those of real films by about 2 eV either way. Silica's is 9.9 eV against a measured 8.9 (Afanas'ev and Stesmans, 2000).", "The quick quench leaves defects in some films, such as molecules of water, or silicon with under four anions."], "this_stack": {"electron_barrier_ev": 1.573, "hole_barrier_ev": 2.343, "r2scan_gap_at_one_k_point_ev": 1.528}, "mean_of_all_stacks": {"electron_barrier_ev": 1.583, "hole_barrier_ev": 2.334, "percent_with_a_gap": 100.0}, "partly_crystallised": false, "strongest_bragg_peak_of_the_cations": 0.192, "closest_pair_across_without_hydrogen": {"atoms": "Te–O", "angstrom": 3.09}, "hydrogens_on_no_anion": 0, "oxygens_with_two_or_more_hydrogens": 0, "silicons_with_under_four_anions": 0, "quench_ps": 13.8, "structure_from_learned_potential": {"lattice_angstrom": [[12.271, 0.0, 0.0], [-6.135, 10.627, 0.0], [0.0, 0.0, 25.633]], "sites_fractional": [["Mo", 0.1713, 0.6645, 0.0728], ["Te", 0.8379, 0.3315, 0.0024], ["Te", 0.8371, 0.3304, 0.1427], ["Mo", 0.3393, 0.9988, 0.071], ["Te", 0.0032, 0.6627, 0.0036], ["Te", 0.0042, 0.665, 0.1425], ["Mo", 0.1713, 0.1656, 0.0714], ["Te", 0.8354, 0.831, 0.0028], ["Te", 0.8375, 0.831, 0.1425], ["Mo", 0.3377, 0.4975, 0.072], ["Te", 0.0031, 0.1648, 0.0022], ["Te", 0.0062, 0.1653, 0.1427], ["Mo", 0.5044, 0.8309, 0.0723], ["Te", 0.1702, 0.4972, 0.0025], ["Te", 0.1717, 0.498, 0.1425], ["Mo", 0.5046, 0.3307, 0.0711], ["Te", 0.1704, 0.9983, 0.0018], ["Te", 0.1718, 0.997, 0.1401], ["Mo", 0.6703, 0.664, 0.0726], ["Te", 0.338, 0.3319, 0.0012], ["Te", 0.3392, 0.3305, 0.141], ["Mo", 0.8386, 0.9986, 0.073], ["Te", 0.5045, 0.6639, 0.0022], ["Te", 0.5033, 0.6639, 0.1423], ["Mo", 0.6708, 0.1651, 0.0724], ["Te", 0.3373, 0.83, 0.0018], ["Te", 0.3385, 0.8325, 0.1418], ["Mo", 0.8367, 0.4969, 0.0731], ["Te", 0.5054, 0.1646, 0.0009], ["Te", 0.5034, 0.1646, 0.1416], ["Mo", 0.0029, 0.8308, 0.0719], ["Te", 0.6719, 0.4983, 0.0018], ["Te", 0.669, 0.4963, 0.1423], ["Mo", 0.004, 0.3309, 0.0727], ["Te", 0.6728, 0.999, 0.003], ["Te", 0.6706, 0.998, 0.1423], ["O", 0.1038, 0.0065, 0.5634], ["Hf", 0.086, 0.7353, 0.4605], ["N", 0.7752, 0.6309, 0.864], ["Hf", 0.038, 0.8818, 0.7365], ["N", 0.9238, 0.3629, 0.3469], ["Hf", 0.6567, 0.9287, 0.834], ["Hf", 0.3282, 0.3767, 0.627], ["O", 0.0389, 0.2207, 0.399], ["O", 0.5372, 0.0468, 0.4443], ["O", 0.1656, 0.2753, 0.5893], ["O", 0.2715, 0.0392, 0.8578], ["Hf", 0.8711, 0.2398, 0.6085], ["Hf", 0.4936, 0.3739, 0.5429], ["O", 0.7813, 0.4804, 0.3421], ["O", 0.3753, 0.8142, 0.6009], ["Hf", 0.9512, 0.1671, 0.4699], ["Hf", 0.1728, 0.3918, 0.5303], ["O", 0.6248, 0.8466, 0.3439], ["O", 0.7266, 0.8077, 0.467], ["O", 0.3139, 0.0379, 0.4939], ["O", 0.727, 0.0803, 0.5675], ["O", 0.5407, 0.8544, 0.8907], ["O", 0.4258, 0.115, 0.7444], ["O", 0.4449, 0.816, 0.3993], ["Hf", 0.0052, 0.5495, 0.3574], ["O", 0.4323, 0.373, 0.4444], ["N", 0.7161, 0.127, 0.3523], ["O", 0.3117, 0.9828, 0.3418], ["O", 0.3726, 0.7155, 0.3135], ["Hf", 0.5083, 0.7959, 0.7298], ["N", 0.9332, 0.6116, 0.4143], ["O", 0.0282, 0.2165, 0.2824], ["O", 0.1146, 0.7036, 0.6347], ["Hf", 0.6474, 0.9842, 0.4018], ["O", 0.0803, 0.0272, 0.7826], ["O", 0.4605, 0.5949, 0.7124], ["O", 0.7655, 0.6908, 0.39], ["N", 0.147, 0.7842, 0.5379], ["Si", 0.7911, 0.5706, 0.3911], ["Hf", 0.3402, 0.9065, 0.5376], ["Hf", 0.4306, 0.1402, 0.8217], ["Hf", 0.091, 0.9813, 0.8601], ["O", 0.6968, 0.6859, 0.6539], ["Hf", 0.6524, 0.1456, 0.5072], ["O", 0.5739, 0.1233, 0.8474], ["Hf", 0.3859, 0.0567, 0.4184], ["O", 0.0382, 0.104, 0.8692], ["O", 0.0062, 0.8301, 0.9098], ["Hf", 0.0744, 0.8441, 0.6039], ["N", 0.8025, 0.1346, 0.8408], ["N", 0.1126, 0.6974, 0.3079], ["Hf", 0.3265, 0.6443, 0.4502], ["Hf", 0.6799, 0.4542, 0.8337], ["O", 0.7199, 0.235, 0.7658], ["O", 0.4723, 0.6234, 0.3896], ["Hf", 0.73, 0.2936, 0.3703], ["O", 0.8509, 0.9584, 0.6045], ["Si", 0.5424, 0.3346, 0.4334], ["O", 0.5151, 0.0497, 0.5602], ["O", 0.0614, 0.2457, 0.7604], ["O", 0.7866, 0.3298, 0.4464], ["O", 0.8471, 0.987, 0.739], ["O", 0.978, 0.8022, 0.8162], ["Hf", 0.1902, 0.0535, 0.3355], ["Hf", 0.581, 0.9546, 0.6149], ["N", 0.2295, 0.5849, 0.5235], ["O", 0.81, 0.2992, 0.5388], ["O", 0.2466, 0.4503, 0.4461], ["O", 0.2763, 0.974, 0.6336], ["Si", 0.7214, 0.2166, 0.8281], ["O", 0.1755, 0.8471, 0.73], ["O", 0.5243, 0.4854, 0.6138], ["Hf", 0.7646, 0.9427, 0.5319], ["Hf", 0.2735, 0.7916, 0.3499], ["Hf", 0.8979, 0.8724, 0.4138], ["Hf", 0.2748, 0.8182, 0.6767], ["O", 0.1553, 0.2179, 0.4841], ["O", 0.6687, 0.4016, 0.5786], ["N", 0.0349, 0.8636, 0.4542], ["N", 0.4944, 0.3232, 0.842], ["O", 0.9874, 0.2135, 0.661], ["Hf", 0.9174, 0.1986, 0.3418], ["O", 0.1789, 0.1929, 0.6764], ["Hf", 0.0414, 0.0948, 0.6127], ["O", 0.2203, 0.4149, 0.6963], ["O", 0.2618, 0.3824, 0.2516], ["Hf", 0.808, 0.8709, 0.6767], ["N", 0.5691, 0.2234, 0.6597], ["Hf", 0.7579, 0.739, 0.8028], ["O", 0.3556, 0.4181, 0.542], ["O", 0.8233, 0.3581, 0.6394], ["Hf", 0.0986, 0.5945, 0.5692], ["Hf", 0.142, 0.0338, 0.4868], ["Hf", 0.4174, 0.6869, 0.5613], ["O", 0.2532, 0.8566, 0.4235], ["O", 0.0183, 0.938, 0.3521], ["N", 0.3356, 0.5561, 0.6204], ["N", 0.7553, 0.0651, 0.4698], ["O", 0.247, 0.1178, 0.4135], ["O", 0.9465, 0.0013, 0.4755], ["O", 0.6345, 0.5629, 0.521], ["O", 0.549, 0.2768, 0.4912], ["O", 0.4244, 0.3438, 0.6935], ["O", 0.2319, 0.2527, 0.3397], ["N", 0.0099, 0.9281, 0.6626], ["O", 0.6612, 0.483, 0.4267], ["O", 0.3795, 0.2415, 0.5966], ["O", 0.8344, 0.9938, 0.3757], ["Hf", 0.7226, 0.5931, 0.5941], ["Hf", 0.9497, 0.092, 0.7999], ["O", 0.4697, 0.6428, 0.4898], ["O", 0.9006, 0.7137, 0.5844], ["O", 0.0418, 0.4098, 0.5835], ["O", 0.7634, 0.3556, 0.8512], ["O", 0.1733, 0.6291, 0.3999], ["Si", 0.4833, 0.7397, 0.3542], ["Si", 0.897, 0.3919, 0.4919], ["O", 0.4702, 0.9386, 0.685], ["O", 0.0062, 0.3557, 0.4798], ["Hf", 0.3867, 0.164, 0.6665], ["O", 0.5766, 0.96, 0.7725], ["N", 0.5323, 0.236, 0.3869], ["Si", 0.9346, 0.7121, 0.8702], ["O", 0.3912, 0.8048, 0.4985], ["O", 0.8446, 0.7676, 0.7348], ["N", 0.6015, 0.8312, 0.5662], ["O", 0.8109, 0.9059, 0.8399], ["Hf", 0.2452, 0.302, 0.4173], ["O", 0.6045, 0.7629, 0.7902], ["O", 0.6508, 0.5426, 0.772], ["O", 0.7158, 0.4875, 0.6671], ["Hf", 0.5764, 0.5193, 0.6978], ["O", 0.7169, 0.1078, 0.6614], ["Si", 0.3233, 0.5684, 0.6851], ["O", 0.9673, 0.5394, 0.5096], ["N", 0.3156, 0.6892, 0.7116], ["O", 0.9545, 0.1582, 0.5504], ["Si", 0.6926, 0.3582, 0.6371], ["Si", 0.1087, 0.2667, 0.7016], ["Si", 0.1731, 0.2472, 0.2799], ["O", 0.9871, 0.614, 0.8711], ["Hf", 0.6035, 0.6298, 0.4518], ["Hf", 0.6021, 0.1148, 0.7145], ["N", 0.188, 0.1224, 0.262], ["O", 0.6285, 0.856, 0.6728], ["H", 0.2455, 0.4498, 0.259], ["H", 0.0908, 0.7133, 0.2716], ["H", 0.7794, 0.935, 0.3483], ["H", 0.1457, 0.0714, 0.2297], ["H", 0.4309, 0.3532, 0.8375], ["H", 0.4776, 0.8574, 0.9117], ["H", 0.0727, 0.6457, 0.8818], ["H", 0.8376, 0.1504, 0.878]]}, "structure_after_r2scan": {"lattice_angstrom": [[12.271, 0.0, 0.0], [-6.135, 10.627, 0.0], [0.0, 0.0, 25.633]], "sites_fractional": [["Mo", 0.1949, 0.6678, 0.0733], ["Te", 0.8614, 0.3319, 0.0027], ["Te", 0.8607, 0.3317, 0.1446], ["Mo", 0.3644, 0.9996, 0.0721], ["Te", 0.0271, 0.6642, 0.0035], ["Te", 0.0276, 0.6658, 0.1436], ["Mo", 0.1954, 0.1686, 0.0728], ["Te", 0.8581, 0.8324, 0.0034], ["Te", 0.8612, 0.8318, 0.1442], ["Mo", 0.3633, 0.4984, 0.0734], ["Te", 0.0269, 0.1664, 0.0031], ["Te", 0.0294, 0.1667, 0.1437], ["Mo", 0.527, 0.8303, 0.0733], ["Te", 0.1944, 0.4986, 0.0041], ["Te", 0.195, 0.5003, 0.1426], ["Mo", 0.5264, 0.3295, 0.0724], ["Te", 0.1934, 0.9996, 0.0034], ["Te", 0.1949, 0.9974, 0.1405], ["Mo", 0.6935, 0.6665, 0.0739], ["Te", 0.3617, 0.3328, 0.002], ["Te", 0.3632, 0.3313, 0.1432], ["Mo", 0.8632, 0.9995, 0.0742], ["Te", 0.5281, 0.6648, 0.0028], ["Te", 0.5272, 0.6649, 0.1444], ["Mo", 0.6948, 0.1676, 0.0735], ["Te", 0.3615, 0.8316, 0.0029], ["Te", 0.3621, 0.8335, 0.1435], ["Mo", 0.8624, 0.4974, 0.0736], ["Te", 0.5295, 0.1658, 0.0016], ["Te", 0.5272, 0.1652, 0.1434], ["Mo", 0.0242, 0.8295, 0.0725], ["Te", 0.6952, 0.4991, 0.0037], ["Te", 0.6934, 0.4971, 0.1428], ["Mo", 0.0257, 0.3312, 0.0738], ["Te", 0.6966, 0.0001, 0.0044], ["Te", 0.6944, 0.999, 0.1433], ["O", 0.0977, 0.0057, 0.563], ["Hf", 0.079, 0.7342, 0.4605], ["N", 0.7758, 0.63, 0.8621], ["Hf", 0.0354, 0.8853, 0.7361], ["N", 0.9138, 0.3613, 0.3469], ["Hf", 0.6544, 0.9278, 0.8338], ["Hf", 0.3216, 0.3803, 0.6271], ["O", 0.0317, 0.2224, 0.3979], ["O", 0.5314, 0.0458, 0.4433], ["O", 0.1614, 0.2747, 0.589], ["O", 0.2721, 0.0472, 0.8563], ["Hf", 0.8646, 0.2381, 0.6081], ["Hf", 0.4843, 0.3747, 0.5417], ["O", 0.7772, 0.4813, 0.3428], ["O", 0.3729, 0.8121, 0.6028], ["Hf", 0.9426, 0.1659, 0.4683], ["Hf", 0.1615, 0.3868, 0.5297], ["O", 0.6171, 0.8478, 0.3438], ["O", 0.7188, 0.8081, 0.4661], ["O", 0.3053, 0.035, 0.4944], ["O", 0.7213, 0.0781, 0.5674], ["O", 0.5423, 0.8528, 0.8912], ["O", 0.4235, 0.1182, 0.7437], ["O", 0.4357, 0.8104, 0.4007], ["Hf", 0.9931, 0.5484, 0.3562], ["O", 0.4231, 0.3705, 0.4467], ["N", 0.7108, 0.1265, 0.3531], ["O", 0.3063, 0.9823, 0.3419], ["O", 0.3659, 0.7164, 0.3138], ["Hf", 0.5051, 0.7983, 0.7302], ["N", 0.9256, 0.6125, 0.4149], ["O", 0.0235, 0.2198, 0.2817], ["O", 0.1064, 0.7012, 0.6357], ["Hf", 0.6399, 0.9817, 0.4018], ["O", 0.0782, 0.0298, 0.7822], ["O", 0.4552, 0.5954, 0.7127], ["O", 0.7575, 0.6895, 0.39], ["N", 0.1365, 0.7786, 0.5387], ["Si", 0.7827, 0.5694, 0.392], ["Hf", 0.3292, 0.9091, 0.5432], ["Hf", 0.4319, 0.1431, 0.8216], ["Hf", 0.09, 0.982, 0.8599], ["O", 0.691, 0.6864, 0.6543], ["Hf", 0.6443, 0.1439, 0.5069], ["O", 0.5698, 0.12, 0.8489], ["Hf", 0.3777, 0.0539, 0.4193], ["O", 0.0332, 0.1008, 0.8694], ["O", 0.0108, 0.8281, 0.9085], ["Hf", 0.0655, 0.8413, 0.6033], ["N", 0.7989, 0.1336, 0.8393], ["N", 0.1038, 0.6959, 0.3075], ["Hf", 0.314, 0.6453, 0.4516], ["Hf", 0.6875, 0.455, 0.831], ["O", 0.7069, 0.239, 0.7676], ["O", 0.4708, 0.6211, 0.3873], ["Hf", 0.7201, 0.291, 0.3701], ["O", 0.8473, 0.961, 0.6043], ["Si", 0.5333, 0.3328, 0.4336], ["O", 0.51, 0.049, 0.5605], ["O", 0.0556, 0.2473, 0.7607], ["O", 0.7758, 0.3259, 0.4467], ["O", 0.8464, 0.989, 0.738], ["O", 0.9748, 0.8043, 0.8152], ["Hf", 0.184, 0.0521, 0.3359], ["Hf", 0.5753, 0.954, 0.6148], ["N", 0.2206, 0.5813, 0.5244], ["O", 0.8016, 0.296, 0.5386], ["O", 0.2398, 0.4524, 0.4446], ["O", 0.2738, 0.9661, 0.6258], ["Si", 0.7169, 0.215, 0.8294], ["O", 0.1764, 0.8567, 0.7282], ["O", 0.517, 0.4872, 0.6136], ["Hf", 0.7588, 0.9423, 0.5318], ["Hf", 0.2653, 0.7903, 0.3495], ["Hf", 0.8912, 0.87, 0.4141], ["Hf", 0.2697, 0.8172, 0.6757], ["O", 0.1476, 0.2198, 0.4832], ["O", 0.661, 0.4028, 0.5775], ["N", 0.0277, 0.8628, 0.4557], ["N", 0.5034, 0.3276, 0.8426], ["O", 0.9828, 0.2149, 0.6607], ["Hf", 0.9104, 0.1988, 0.3403], ["O", 0.1743, 0.195, 0.6768], ["Hf", 0.038, 0.0954, 0.6124], ["O", 0.2151, 0.4157, 0.6964], ["O", 0.2581, 0.3794, 0.251], ["Hf", 0.8036, 0.8712, 0.6758], ["N", 0.5648, 0.2251, 0.6591], ["Hf", 0.7555, 0.7379, 0.802], ["O", 0.3481, 0.4224, 0.5423], ["O", 0.8184, 0.3599, 0.6375], ["Hf", 0.0893, 0.5915, 0.5698], ["Hf", 0.1347, 0.0346, 0.4864], ["Hf", 0.4104, 0.6853, 0.5612], ["O", 0.2449, 0.856, 0.4227], ["O", 0.0127, 0.9378, 0.3532], ["N", 0.3298, 0.5583, 0.6218], ["N", 0.7476, 0.0636, 0.47], ["O", 0.239, 0.117, 0.4135], ["O", 0.9413, 0.002, 0.4748], ["O", 0.6241, 0.5635, 0.5207], ["O", 0.5407, 0.2745, 0.4913], ["O", 0.4204, 0.3441, 0.6927], ["O", 0.2245, 0.2504, 0.3392], ["N", 0.008, 0.9315, 0.662], ["O", 0.6518, 0.4814, 0.4268], ["O", 0.3741, 0.2429, 0.5961], ["O", 0.829, 0.9941, 0.3769], ["Hf", 0.7129, 0.5932, 0.5931], ["Hf", 0.9465, 0.0917, 0.7999], ["O", 0.4613, 0.646, 0.488], ["O", 0.891, 0.7149, 0.5835], ["O", 0.0345, 0.4067, 0.5833], ["O", 0.764, 0.353, 0.8542], ["O", 0.1611, 0.6301, 0.4007], ["Si", 0.4763, 0.7376, 0.3543], ["Si", 0.8874, 0.3895, 0.4917], ["O", 0.465, 0.9395, 0.6859], ["O", 0.9969, 0.3541, 0.4788], ["Hf", 0.384, 0.169, 0.6662], ["O", 0.5768, 0.9633, 0.7723], ["N", 0.523, 0.2349, 0.387], ["Si", 0.9356, 0.712, 0.8685], ["O", 0.3766, 0.805, 0.5013], ["O", 0.8422, 0.7702, 0.7339], ["N", 0.5952, 0.8301, 0.5661], ["O", 0.8084, 0.9057, 0.8384], ["Hf", 0.2368, 0.3034, 0.4164], ["O", 0.6019, 0.7634, 0.789], ["O", 0.6511, 0.544, 0.7703], ["O", 0.7095, 0.4883, 0.666], ["Hf", 0.5716, 0.521, 0.6977], ["O", 0.7117, 0.1099, 0.6616], ["Si", 0.3174, 0.5702, 0.6864], ["O", 0.9578, 0.5361, 0.5102], ["N", 0.3114, 0.6918, 0.7128], ["O", 0.9504, 0.1615, 0.5492], ["Si", 0.6875, 0.3599, 0.6356], ["Si", 0.1027, 0.2675, 0.7019], ["Si", 0.1666, 0.245, 0.2792], ["O", 0.9866, 0.6128, 0.8651], ["Hf", 0.5942, 0.6303, 0.4505], ["Hf", 0.5968, 0.1157, 0.7145], ["N", 0.1784, 0.1181, 0.2619], ["O", 0.6252, 0.8581, 0.6732], ["H", 0.2293, 0.4393, 0.2496], ["H", 0.098, 0.7044, 0.2682], ["H", 0.7764, 0.9364, 0.3489], ["H", 0.1351, 0.0659, 0.2301], ["H", 0.439, 0.3554, 0.8492], ["H", 0.4775, 0.8533, 0.9122], ["H", 0.0719, 0.6393, 0.8747], ["H", 0.8367, 0.1511, 0.8761]]}, "definitions": "The barrier for holes is the channel's valence edge less the insulator's, and that for electrons is the insulator's conduction edge less the channel's. By our own rule, the glass's valence edge passes over one filled level for every 20 anions, which in oxides usually puts it 0.2 to 0.7 eV under the highest, and with nitrogen can put it further. Its conduction edge passes over up to as many empty levels that are spread over fewer than ten atoms.", "run_times": ["r²SCAN and HSE06 on the channel in our DFT code, 2 runs (3 to 12 atoms): 17 to 235 s each on 16 vCPUs (AMD EPYC, Intel Xeon).", "melt, quench and vibrations of the glass with PET-MAD, 6 runs (99 atoms): 924 to 2,653 s each on 4 vCPUs (AMD EPYC, Intel Xeon).", "r²SCAN relaxation of the glass in our DFT code, 6 runs (99 atoms): 152 to 981 s each on 16 vCPUs (AMD EPYC, Intel Xeon).", "levels of the glass in our DFT code, once with HSE06 and twice with dielectric-dependent PBE0, 6 runs (99 atoms): 371 to 793 s each on 16 vCPUs (AMD EPYC, Intel Xeon).", "melt and quench of the film with PET-MAD, 16 runs (153 atoms): 933 to 1,965 s each on 4 vCPUs (AMD EPYC, Intel Xeon).", "relaxation of the sheet on the film with PET-MAD and D3, 16 runs (189 atoms): 370 to 1,001 s each on 4 vCPUs (AMD EPYC, Intel Xeon).", "r²SCAN+rVV10 relaxation of the stack in our DFT code, 16 runs (189 atoms): 131 to 478 s each on 16 vCPUs (AMD EPYC, Intel Xeon)."]}